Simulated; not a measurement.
{"material": "amorphous SiO₂/largely crystalline HfO₂ with an oxide layer of 50% B and 50% Dy", "family": "dipole layers between amorphous silica and largely crystalline hafnia", "design": {"dopant": "B", "codopant": "Dy", "share": 50}, "added_cations_1e14_per_cm2": {"B": 3.63, "Dy": 3.63}, "method": "Learned potentials made this structure. NEP89 quenched the two films, and PET-MAD relaxed them, and then, with every mass set to 25 u, melted the middle of the stack at 5000 K, held it at 3200 K for 4.5 ps, cooled it to 1400 K in 9 ps and then to 100 K, and relaxed it. r²SCAN in our DFT code at 500 eV (PAW, Γ point, dipole correction) then relaxed it for up to 12 steps, towards 0.12 eV/Å. Atoms tagged 0 stayed where the potentials put them, and those tagged 2 moved as one body. The undoped stacks' and crystalline oxides' values were calculated beforehand in our DFT code, with the same PAW files. A threshold shift is the vacuum step of a blank, which is the same stack with a layer of HfO₂, less this stack's. The learned potential is poor for open 4f shells, so it melted Y in place of Dy, and only the DFT relaxation tells the two apart. There Dy is trivalent, with its 4f electrons held in the core, so their levels are left out of the gap.", "check_against_measurements": "This method missed its check: for six elements, differences between mean shifts were 0.32 V off, where 0.25 was allowed and predicting no change gives 0.44. That supports a large change's direction, and not its size. The other quantities are unchecked. No measured shift was compared for B. Measured with Dy alone, in other stacks: about −0.25 V from a 1 nm cap, of which an unknown share reached the interface (Van Elshocht et al., Journal of Vacuum Science and Technology B 27, 209, 2009).", "limits": "There is no silicon channel, gate metal or fixed charge, and the layer was put at the interface by hand. The potentials have no explicit long-range electrostatics. PET-MAD's energies favour large dipoles more than r²SCAN's do, so it probably exaggerates differences between layers. The slab's free faces can set its gap. The melt's height is fixed by an assumed volume for each oxide, which the added thickness mostly repeats.", "note": "This is one small glass. Its step scatters from glass to glass by 0.6 to 1.2 V, depending on the layer, so only the mean of many is a prediction. A state's shares are as our DFT code divides it among the atoms, and another division would give other shares.", "caution": "Some of these results are doubtful; see the notes after them.", "zero_of_the_shifts": "The blank only adds HfO₂ to HfO₂, which should shift nothing, yet its vacuum step lies 0.26 ± 0.05 V from that of the stack with no layer, for an unknown cause. So the zero of these shifts is unsure by about that much, and those from the blank were mostly more negative than the measured ones.", "threshold_shift_of_all_cells_V": {"mean": -0.361, "standard_error": 0.077, "cells": 128, "mean_from_the_stack_with_no_layer": -0.097}, "r2SCAN": {"vacuum_step_hafnia_less_silica_eV": -2.28, "slab_gap_eV": 3.71, "highest_filled_state_shares": {"O": 0.95, "Si": 0.03, "Hf": 0.0, "B": 0.0, "Dy": 0.01}, "lowest_empty_state_shares": {"O": 0.39, "Si": 0.0, "Hf": 0.61, "B": 0.0, "Dy": 0.0}, "threshold_shift_V": 0.755, "largest_force_left_eV_per_angstrom": 0.072, "dopants": {"B": {"effective_coordination_number": 2.73, "oxygen_bond_angstrom": 1.347, "share_of_its_oxygens_on_Si": 0.09, "share_of_its_oxygens_on_Hf": 0.82}, "Dy": {"effective_coordination_number": 5.46, "oxygen_bond_angstrom": 2.279, "share_of_its_oxygens_on_Si": 0.26, "share_of_its_oxygens_on_Hf": 0.74}}, "Si_O_Si_bridges": 43, "oxygens_on_one_Si": 10, "O_O_bonds": 0}, "structure_from_the_learned_potentials": {"cell_angstrom": [10.5, 10.5, 29.0], "elements": "O Si Si O O O Si O O O O Si O Si Si O Si Si O O O Si Si O O O O O O O O O Si O O O Si Si O O O Si O O O O Si O Si O Si O O O O Si O O Si Si O O Si Si O O Si O Si O O O Hf O O Hf O O Hf O O O Hf Hf Hf O O Hf O O Hf O O Hf O O O Hf O O O O O O Hf Hf O O O O O O O O O O O Hf Hf O O O O O O Hf Hf O O Hf O O Hf Hf Hf O O O O Hf O Hf Hf Hf O O O O B B O B Dy O B O Dy Dy O O Dy O O O", "tags": "11011110011110101111101110110111100101000000001100000110011111001001000012212211222112212211122211111112211121121222122111212212221122222111122111111111111111111111", "positions_angstrom": [[1.227, 2.401, 9.705], [1.605, 7.974, 9.42], [0.545, 3.571, 8.83], [0.102, 2.796, 12.112], [0.108, 4.674, 9.888], [8.09, 2.773, 11.622], [5.511, 1.786, 14.55], [4.433, 6.752, 5.243], [5.133, 9.379, 5.739], [8.168, 9.278, 10.375], [4.843, 5.472, 9.468], [9.963, 5.994, 10.511], [8.986, 8.79, 12.819], [8.955, 9.348, 6.88], [5.254, 10.456, 12.098], [5.259, 4.156, 5.299], [2.014, 8.208, 14.115], [7.689, 8.709, 11.845], [2.689, 9.544, 14.723], [5.627, 2.308, 10.164], [9.388, 5.302, 11.906], [8.358, 6.497, 8.133], [2.32, 9.746, 11.746], [5.948, 4.184, 12.123], [5.632, 3.403, 14.754], [4.256, 7.725, 7.68], [8.731, 6.544, 9.67], [0.719, 7.798, 15.044], [6.817, 6.023, 8.057], [5.27, 1.335, 12.997], [7.073, 7.247, 11.868], [5.864, 5.699, 15.222], [5.936, 0.893, 9.354], [9.848, 2.943, 7.856], [9.446, 10.3, 8.094], [3.825, 9.745, 12.334], [4.066, 5.213, 5.677], [0.604, 1.665, 11.033], [5.896, 3.523, 7.709], [5.955, 1.586, 5.784], [10.474, 4.151, 5.566], [6.244, 3.152, 6.163], [1.408, 8.662, 7.917], [2.59, 8.597, 5.676], [10.284, 9.016, 5.954], [8.441, 7.936, 7.453], [6.646, 3.298, 11.017], [9.899, 0.732, 10.521], [6.064, 0.06, 6.397], [7.864, 3.404, 5.977], [1.165, 8.214, 6.384], [2.559, 4.74, 5.229], [1.379, 4.453, 7.733], [7.542, 1.006, 9.241], [1.715, 0.753, 11.765], [1.242, 4.994, 6.181], [0.971, 6.608, 6.212], [2.552, 6.67, 9.291], [9.246, 3.655, 12.368], [8.794, 0.049, 9.574], [5.332, 10.402, 10.471], [7.223, 4.243, 9.823], [9.262, 3.897, 6.641], [3.867, 6.323, 8.47], [2.25, 9.202, 10.231], [5.434, 0.229, 7.897], [4.122, 8.143, 6.082], [0.445, 7.297, 10.381], [6.134, 4.733, 8.771], [9.126, 5.378, 7.283], [7.634, 10.082, 6.24], [3.843, 5.244, 7.276], [2.479, 5.965, 15.93], [5.577, 7.692, 21.954], [5.575, 10.415, 21.76], [2.307, 10.467, 19.527], [9.076, 7.691, 21.952], [7.328, 5.205, 23.715], [9.403, 8.483, 14.672], [7.278, 6.417, 20.175], [9.079, 10.414, 21.761], [0.326, 2.764, 23.765], [9.076, 3.912, 23.342], [8.976, 5.564, 19.513], [7.182, 0.089, 16.794], [3.825, 5.206, 23.715], [9.074, 2.44, 21.952], [5.655, 5.081, 19.556], [3.825, 8.014, 23.767], [7.326, 2.764, 23.771], [10.417, 2.384, 18.265], [8.977, 0.773, 17.888], [3.212, 7.877, 16.719], [9.078, 9.161, 23.344], [0.327, 8.013, 23.767], [0.327, 10.456, 23.718], [5.606, 1.003, 17.89], [2.122, 4.595, 19.566], [6.876, 1.155, 15.173], [4.106, 9.226, 19.326], [5.366, 6.528, 18.174], [8.565, 3.312, 17.433], [0.236, 2.119, 16.186], [0.325, 5.206, 23.715], [2.077, 3.911, 23.342], [8.834, 10.254, 19.586], [3.78, 6.208, 20.208], [2.283, 5.853, 18.066], [7.326, 10.454, 23.718], [3.826, 1.147, 20.108], [0.848, 5.0, 15.798], [9.078, 5.165, 21.758], [2.668, 0.384, 17.626], [2.077, 10.414, 21.76], [5.577, 5.166, 21.759], [5.577, 2.44, 21.955], [7.347, 1.068, 20.207], [5.577, 3.912, 23.342], [7.326, 6.576, 22.242], [4.019, 3.857, 19.397], [0.355, 0.937, 19.791], [0.365, 6.577, 20.021], [2.077, 2.44, 21.953], [7.141, 9.434, 18.785], [3.826, 2.764, 23.768], [3.826, 1.325, 22.243], [5.64, 0.063, 19.641], [7.327, 8.013, 23.769], [2.075, 5.165, 21.759], [2.076, 9.161, 23.343], [10.468, 4.055, 19.413], [5.675, 9.203, 16.366], [0.325, 6.576, 22.241], [5.577, 9.162, 23.344], [0.325, 1.325, 22.242], [2.076, 7.692, 21.951], [3.826, 10.455, 23.719], [4.271, 1.294, 15.513], [1.891, 2.917, 18.331], [3.591, 7.427, 18.624], [3.913, 4.482, 16.013], [7.325, 1.326, 22.244], [3.826, 6.576, 22.241], [3.782, 9.878, 16.254], [8.389, 6.713, 14.888], [8.738, 3.963, 13.868], [8.266, 9.004, 16.22], [2.886, 6.853, 14.172], [7.427, 3.611, 18.157], [5.144, 4.544, 15.35], [10.143, 0.045, 14.892], [0.479, 7.876, 19.493], [7.04, 5.645, 13.206], [9.852, 8.565, 19.296], [10.437, 1.078, 15.52], [1.493, 8.689, 12.656], [6.889, 7.241, 16.654], [4.012, 2.572, 17.543], [6.577, 9.679, 12.574], [1.706, 8.443, 19.262], [9.298, 4.828, 15.801], [6.137, 3.798, 17.752], [7.584, 3.988, 19.497], [8.581, 6.065, 17.647]]}, "structure_after_r2SCAN": {"cell_angstrom": [10.5, 10.5, 29.0], "elements": "O Si Si O O O Si O O O O Si O Si Si O Si Si O O O Si Si O O O O O O O O O Si O O O Si Si O O O Si O O O O Si O Si O Si O O O O Si O O Si Si O O Si Si O O Si O Si O O O Hf O O Hf O O Hf O O O Hf Hf Hf O O Hf O O Hf O O Hf O O O Hf O O O O O O Hf Hf O O O O O O O O O O O Hf Hf O O O O O O Hf Hf O O Hf O O Hf Hf Hf O O O O Hf O Hf Hf Hf O O O O B B O B Dy O B O Dy Dy O O Dy O O O", "tags": "11011110011110101111101110110111100101000000001100000110011111001001000012212211222112212211122211111112211121121222122111212212221122222111122111111111111111111111", "positions_angstrom": [[1.253, 2.402, 9.698], [1.604, 7.962, 9.412], [0.545, 3.571, 8.83], [0.146, 2.765, 12.112], [0.11, 4.66, 9.901], [8.128, 2.755, 11.597], [5.603, 1.702, 14.595], [4.433, 6.752, 5.243], [5.133, 9.379, 5.739], [8.234, 9.262, 10.418], [4.845, 5.475, 9.469], [9.965, 5.983, 10.512], [9.022, 8.74, 12.886], [8.955, 9.348, 6.88], [5.304, 10.419, 12.108], [5.259, 4.156, 5.299], [2.123, 8.134, 14.132], [7.745, 8.676, 11.874], [2.819, 9.452, 14.758], [5.649, 2.29, 10.177], [9.393, 5.272, 11.913], [8.358, 6.497, 8.133], [2.36, 9.713, 11.753], [6.002, 4.139, 12.171], [5.716, 3.315, 14.814], [4.256, 7.725, 7.68], [8.729, 6.521, 9.673], [0.84, 7.721, 15.082], [6.817, 6.023, 8.057], [5.346, 1.277, 13.044], [7.136, 7.21, 11.9], [5.945, 5.618, 15.254], [5.952, 0.879, 9.356], [9.848, 2.943, 7.856], [9.446, 10.3, 8.094], [3.866, 9.727, 12.336], [4.066, 5.213, 5.677], [0.65, 1.646, 11.019], [5.896, 3.523, 7.709], [5.955, 1.586, 5.784], [10.474, 4.151, 5.566], [6.244, 3.152, 6.163], [1.408, 8.662, 7.917], [2.59, 8.597, 5.676], [10.284, 9.016, 5.954], [8.441, 7.936, 7.453], [6.669, 3.281, 11.023], [9.934, 0.723, 10.518], [6.064, 0.06, 6.397], [7.864, 3.404, 5.977], [1.165, 8.214, 6.384], [2.559, 4.74, 5.229], [1.379, 4.453, 7.733], [7.558, 0.977, 9.259], [1.748, 0.719, 11.759], [1.242, 4.994, 6.181], [0.971, 6.608, 6.212], [2.541, 6.654, 9.278], [9.287, 3.617, 12.355], [8.821, 0.033, 9.584], [5.382, 10.384, 10.485], [7.213, 4.246, 9.836], [9.262, 3.897, 6.641], [3.867, 6.323, 8.47], [2.273, 9.164, 10.245], [5.434, 0.229, 7.897], [4.122, 8.143, 6.082], [0.441, 7.291, 10.378], [6.134, 4.733, 8.771], [9.126, 5.378, 7.283], [7.634, 10.082, 6.24], [3.843, 5.244, 7.276], [2.55, 5.885, 15.953], [5.678, 7.53, 22.012], [5.677, 10.253, 21.819], [2.41, 10.336, 19.578], [9.178, 7.529, 22.011], [7.43, 5.043, 23.773], [9.506, 8.373, 14.707], [7.373, 6.289, 20.236], [9.18, 10.252, 21.819], [0.427, 2.602, 23.823], [9.178, 3.75, 23.4], [9.069, 5.463, 19.553], [7.274, -0.019, 16.831], [3.927, 5.044, 23.774], [9.176, 2.278, 22.011], [5.744, 4.961, 19.596], [3.927, 7.852, 23.826], [7.427, 2.602, 23.829], [10.514, 2.265, 18.321], [9.08, 0.636, 17.94], [3.301, 7.779, 16.77], [9.179, 8.999, 23.402], [0.428, 7.851, 23.825], [0.429, 10.294, 23.776], [5.7, 0.89, 17.95], [2.208, 4.49, 19.603], [6.968, 1.068, 15.227], [4.203, 9.098, 19.381], [5.472, 6.415, 18.222], [8.65, 3.184, 17.486], [0.312, 2.019, 16.231], [0.427, 5.044, 23.774], [2.178, 3.749, 23.4], [8.934, 10.108, 19.628], [3.876, 6.086, 20.257], [2.385, 5.74, 18.1], [7.428, 10.292, 23.776], [3.929, 1.008, 20.173], [0.916, 4.92, 15.841], [9.18, 5.003, 21.816], [2.769, 0.281, 17.69], [2.179, 10.252, 21.819], [5.678, 5.004, 21.818], [5.678, 2.278, 22.013], [7.454, 0.916, 20.266], [5.678, 3.75, 23.4], [7.427, 6.414, 22.3], [4.103, 3.743, 19.442], [0.45, 0.804, 19.846], [0.492, 6.43, 20.077], [2.178, 2.278, 22.011], [7.241, 9.307, 18.826], [3.928, 2.602, 23.826], [3.928, 1.163, 22.302], [5.74, -0.067, 19.686], [7.428, 7.851, 23.828], [2.177, 5.003, 21.817], [2.178, 8.999, 23.401], [10.55, 3.938, 19.455], [5.768, 9.099, 16.418], [0.427, 6.414, 22.299], [5.679, 9.0, 23.402], [0.426, 1.163, 22.301], [2.177, 7.53, 22.009], [3.928, 10.293, 23.777], [4.379, 1.194, 15.572], [1.978, 2.81, 18.372], [3.698, 7.304, 18.662], [3.996, 4.401, 16.062], [7.427, 1.164, 22.302], [3.927, 6.414, 22.3], [3.878, 9.778, 16.306], [8.508, 6.599, 14.936], [8.801, 3.896, 13.871], [8.348, 8.902, 16.233], [2.994, 6.776, 14.203], [7.522, 3.499, 18.212], [5.223, 4.461, 15.39], [10.255, -0.062, 14.932], [0.582, 7.735, 19.557], [7.122, 5.596, 13.225], [9.93, 8.388, 19.356], [10.536, 0.973, 15.561], [1.57, 8.645, 12.697], [6.98, 7.13, 16.662], [4.107, 2.472, 17.576], [6.615, 9.631, 12.592], [1.798, 8.318, 19.323], [9.365, 4.692, 15.822], [6.225, 3.682, 17.811], [7.678, 3.879, 19.552], [8.637, 5.922, 17.693]]}, "notes_on_the_results": {"known_limit": "Where our DFT code holds a lanthanide's 4f shell in the core, it uses pslibrary's PAW files with an added f projector. That projector was set by agreement with VASP, so a repeat in VASP isn't wholly independent. "}, "run_times": ["melt and quench of 2 cells with the learned potential PET-MAD, 64 runs (164 atoms): 2,063 to 5,415 s each on 4 vCPUs (AMD EPYC, Intel Xeon).", "r²SCAN relaxation in our DFT code, 128 runs (164 atoms): 121 to 945 s each on 16 vCPUs (AMD EPYC, Intel Xeon).", "HSE06 single point in our DFT code, 4 runs (164 atoms): 488 to 1,310 s each on 16 vCPUs (AMD EPYC, Intel Xeon)."]}